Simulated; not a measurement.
{"formula": "LaAg4In", "space_group": "F-43m", "property": "relaxed structure and formation energy", "method": {"name": "r²SCAN", "program": "dft", "known_error": "On alloys and other crystals with few anions or none in our tests, it missed measured formation enthalpies by 0.05 eV per atom and volumes by 1.5% on average. Its competing phases and elements may have used any of our builds. Put on one zero, their energies agreed within 0.13 meV per atom in nine of ten, but about one magnetic run in fifty ended in another state."}, "notes": ["A learned potential took the relaxation's first steps, and DFT finished it. No distortion of lower symmetry was looked for, except any that an order of spins or orbitals brings, so the crystal may be unstable against one.", "The hull is built from a list of measured and predicted phases of these elements, in the same method. Most of those were relaxed by a learned potential and then loosely by DFT, which in a few left the potential's cell as it was.", "In our tests the cohesive energies of 22 transition metals missed by 0.4 eV per atom on average, and a compound carries its elements' errors in proportion.", "The formation energy is relative to double hcp La, fcc Ag and tetragonal In.", "Our list of phases has no other structure of this formula, so none was compared.", "In an intermetallic compound, boride, carbide or silicide of a transition metal, the gap in r²SCAN can be too wide as well as too narrow."], "caution": "Some of these results are doubtful; see the notes after them.", "values": {"formation_energy_eV_per_atom": -0.29, "energy_above_hull_meV_per_atom": 0, "cohesive_energy_eV_per_atom": 3.26, "band_gap_eV": 0.28, "gap_is_direct": false, "least_direct_gap_eV": 0.59, "density_g_per_cm3": 8.96, "volume_Å3_per_atom": 21.17, "magnetic_order": "none", "dimensions_of_bonding": 3, "is_polar": false, "nearest_neighbours_Å": {"Ag–Ag": 2.81, "Ag–In": 3.31, "La–Ag": 3.31}, "neighbours": {"La": "12 Ag at 3.31 Å and 4 In at 3.45 Å", "Ag": "6 Ag (3 at 2.81 and 3 at 2.83 Å), 3 In at 3.31 Å and 3 La at 3.31 Å [icosahedron]", "In": "12 Ag at 3.31 Å and 4 La at 3.45 Å"}, "lowest_mixture_of_other_formulas": [{"formula": "LaAg5In", "space_group": "Pnma", "share_of_atoms": 0.829, "formation_energy_eV_per_atom": -0.246, "structure_is_from": "Alexandria"}, {"formula": "La2AgIn3", "space_group": "P3m1", "share_of_atoms": 0.097, "formation_energy_eV_per_atom": -0.631, "structure_is_from": "our own calculations"}, {"formula": "La14Ag51", "space_group": "P-6", "share_of_atoms": 0.075, "formation_energy_eV_per_atom": -0.253, "structure_is_from": "the Materials Project"}], "energy_above_that_mixture_meV_per_atom": -7}, "structure": {"cell": {"a": 7.979}, "sites": [["La", "4a", 0, 0, 0], ["Ag", "16e", 0.6245, 0.6245, 0.6245], ["In", "4c", 0.25, 0.25, 0.25]], "relaxed_in": "r²SCAN", "before_relaxation": {"source": "a calculated one from the Alexandria database", "space_group": "F-43m", "cell": {"a": 8.047}, "sites": [["La", "4a", 0, 0, 0], ["Ag", "16e", 0.6247, 0.6247, 0.6247], ["In", "4c", 0.25, 0.25, 0.25]]}}, "notes_on_the_results": {"notes": ["With a gap as narrow as this crystal's, r²SCAN can put the wrong valley lowest, as it does in Ge.", "The relaxed crystal is itself among the listed phases, one from Alexandria.", "No moments survive from a start with parallel spins.", "The band gap is indirect, from a point near k = (0.39, 0.39, 0) to Γ. The least direct gap lies at a point near k = (0.36, 0.36, 0). Here k is in the reciprocal axes of the conventional cell."]}, "run_times": {"relaxation_and_ground_state": ["The learned potential PET-MAD, first guess at the structure, which DFT may not use (6 atoms): 16 s on 4 vCPUs (AMD EPYC).", "r²SCAN single point, 5 runs (6 atoms): from 4 s (5×5×5 k-mesh, light settings) to 10 s (8×8×8 k-mesh) on 4 vCPUs (AMD EPYC), summing to 35 s.", "r²SCAN relaxation (6 atoms, 5×5×5 k-mesh, 4 steps): 9 s on 4 vCPUs (AMD EPYC).", "r²SCAN single point with band energies, 4 runs (6 atoms, 6×6×6 k-mesh): from 6 s (bands at 12 k-points) to 9 s (bands at 32 k-points) on 4 vCPUs (AMD EPYC), summing to 31 s.", "Together these used 6.1 vCPU-minutes."]}}